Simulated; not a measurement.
{"formula": "RuOBr2", "space_group": "Immm", "property": "effective masses", "method": {"name": "r²SCAN+rVV10 without spin–orbit coupling or phonons, as the bare bands' conductivity masses, averaged over each edge's carriers at 300 K", "program": "The DFT code and BoltzTraP2 26.3.1", "known_error": "We have no test on magnets, whose masses depend strongly on the functional."}, "notes": ["The layers lie in the ab plane.", "A carrier's mass is the harmonic mean over directions.", "The distance to the next band is the least at one k-point, among the states within 0.1 eV of the edge.", "The masses are averaged over magnetic domains.", "The moments are held in their order, which a real crystal may have lost at 300 K. Another order, even of nearly the same energy, can halve or double a heavy mass.", "The remaining notes are on the crystal's structure and ground state.", "Without a U, the gap in r²SCAN+rVV10 of a compound with moments on an open d shell can be several times too narrow.", "r²SCAN+rVV10 can choose the wrong magnetic order, or give one to a crystal that really has none."], "caution": "Some of these results are doubtful; see the notes after them.", "values": {"electron_mass_mₑ": 0.54, "electron_masses_by_direction_mₑ": {"along a": 0.19, "along b": 3.3, "along c": 18}, "electron_mass_within_layers_mₑ": 0.36, "electron_density_of_states_mass_mₑ": 4.7, "effective_density_of_conduction_states_at_300_K_per_cm3": 2.5e+20, "distance_to_the_next_conduction_band_of_its_spin_eV": 0.0, "hole_mass_mₑ": 0.89, "hole_masses_by_direction_mₑ": {"along a": 0.42, "along b": 2.0, "along c": 2.1}, "hole_mass_within_layers_mₑ": 0.69, "hole_density_of_states_mass_mₑ": 1.8, "effective_density_of_valence_states_at_300_K_per_cm3": 5.8e+19, "distance_to_the_next_valence_band_of_its_spin_eV": 0.04}, "structure": {"cell": {"a": 3.679, "b": 3.714, "c": 12.091}, "sites": [["Ru", "2a", 0, 0, 0], ["O", "2b", 0, 0.5, 0.5], ["Br", "4j", 0.5, 0, 0.3575]], "relaxed_in": "r²SCAN+rVV10", "starting_structure": "a calculated one from the Open Quantum Materials Database"}, "ground_state": {"method": "r²SCAN+rVV10", "program": "dft", "energy_above_hull_meV_per_atom": 0, "magnetic_order": "antiferromagnetic"}, "notes_on_the_results": {"notes": ["The gap of these bands, 0.75 eV, is well under HSE06's, 1.74, so a light band's mass is probably too light.", "The magnetic cell is twice as large as the crystal's primitive cell. That folds the bands, so the next band can be the same one, brought from another wavevector.", "The remaining notes are on the crystal's structure and ground state.", "The ground state leaves out spin–orbit coupling, which is strong on Ru, and can change or remove the moments, and with them the order and any gap."]}, "run_times": {"this_property": ["r²SCAN+rVV10 single point with band energies, 6 runs (8 atoms, 288 k-points, spin-polarised): from 7 s (bands at 264 k-points) to 24 s (bands at 277 k-points) on 16 vCPUs, summing to 84 s.", "BoltzTraP2, band interpolation and Boltzmann transport (8 atoms, 10 bands, 614 irreducible k-points): 13 s on 4 vCPUs (AMD EPYC).", "Together these used 23 vCPU-minutes."]}}